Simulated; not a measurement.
{"step": "a step that breaks Y18–O171, Y18–H207, Y37–O44 and Y38–H207 and forms Y5–H207, Y9–O44, Y19–H207 and Y22–H207, which the search gave in place of the O vacancy + H₂ → 2 H on its cations", "site": "a vacancy of O", "place": "1.3 Å into the amorphous Y₂O₃ from interface 1, amorphous Y₂O₃ under amorphous SiO₂", "stack": "amorphous Y₂O₃ on amorphous SiO₂", "model": "The clean cell has 205 atoms and is 11.0 × 11.0 Å in the plane. It repeats 12 Å of amorphous Y₂O₃ and 13 Å of amorphous SiO₂, with no vacuum. The periodic stack has 12 Å of amorphous Y₂O₃ and 13 Å of amorphous SiO₂, with two abrupt interfaces and no hydrogen. Both glasses were melted and quenched together, with walls to keep their cations from mixing, on the learned potential NEP89, and then annealed on the learned potential PET-MAD, while a restraint kept the layers from polarising along the normal. This one was chosen from 8 that r²SCAN relaxed, by their energies, gaps, built-in fields and odd coordinations. r²SCAN aged it by keeping whichever of 770 local disturbances lowered it, and relaxed its atoms and its period at a fixed area. The disorder of so small a cell leaves a built-in field of about 0.5 V/nm in the amorphous Y₂O₃, in r²SCAN. It is one model of many possible local structures.", "method": "Plane-wave PAW DFT in our DFT code, with waves that fade out about a cutoff of 510 eV and end at 561, the one k-point (¼, ¼, ¼) and 0.01 eV of Gaussian smearing. A model of springs sketched routes for this step, with its possible partners and the sides from which they meet. PET-MAD and another learned potential followed those, and proposed 3 routes. The meta-GGA r²SCAN took a single point at each one's top, and relaxed the ends of each, with all atoms free in a fixed lattice. It ran a climbing-image nudged elastic band of five inner images on 1 of them. That path dipped under an end, so it was run again from the dip. The screened hybrid HSE06 then relaxed that route's ends and band again. The values in the double range-separated hybrid HISS are single points on HSE06's structures. The values in r²SCAN+rVV10 and the GGA RPBE are single points on r²SCAN's structures. The periodic images of each stage's fitted dipole are removed by this study's own model of layered dielectrics. Every functional's start, top and end were solved with a search for lower electronic states. This is one step at one site of one model, and another mechanism can be lower. The energies have no vibrations, tunnelling or temperature.", "known_errors": "Against 10 measured activation energies of H₂'s reaction with dangling bonds and of the H's loss, with zero-point terms, HSE06 was 0.35 eV off on average (16% of their size). That missed our marks, but beat predicting no change between like cases. The others' mean misses were: HISS 0.36 eV (17%), r²SCAN 0.39 eV (18%). At the Si and Ge of a channel, its barriers counted from H₂ in the gas were on average 0.33 eV too low (21%), and its energies to free an H atom 0.48 eV too high (18%). Some of the measured barriers count from H₂ dissolved in the oxide, which could move that first error by 0.1 eV (6%) either way. Those are all in Si, SiGe, SiC or SiO₂, and no other material's, passivant's or step's energy was checked. In 162 cases drawn at random, a wider search from another seed found a top over 0.1 eV lower in r²SCAN for 11, by up to 1.05 eV (65% of its barrier). In 124 cases, VASP's r²SCAN barrier on the same structures differed by 0.01 eV on average (0.9%). A site alone was relaxed once from the clean stack's structure, with no search for lower forms. ", "notes": ["The path was begun for the named step, so a more direct one between these ends can be much lower.", "In HSE06 and r²SCAN the step between the relaxed ends differs from its name, as H206–H207 is parted at both ends.", "In HSE06 and r²SCAN the program warned that an end may lie above its minimum, which would make the barrier from it too low.", "In HSE06 the path passes a well of at least 0.64 eV, so it is more than one step, and only one of its tops was climbed.", "In HSE06 the path dips at least 0.10 eV under its end on that side of the top, so the barrier from that dip is higher.", "In r²SCAN the path passes a well of at least 0.62 eV, so it is more than one step, and only one of its tops was climbed.", "In r²SCAN the path dips at least 0.09 eV under its end on that side of the top, so the barrier from that dip is higher.", "The two paths differ in whether Y19–O99 changes, so some of the functionals' spread may come from that."], "conventions": "The reaction energy is the end's less the start's. Each is this route's own local minimum, with the reactants or the products side by side, and their lowest form can lie well under it. Atoms keep their numbers in the clean stack, but for added ones and the site's own H, which follow those, and z runs across the layers. Each near atom is given in one periodic image, so a bond may cross the cell's edge. An IAO charge is an atom's charge in our DFT code's intrinsic atomic orbitals.", "bonds_in_HSE06": {"broken": ["Y18–O171", "Y18–H207", "Y37–O44", "Y38–H207"], "formed": ["Y5–H207", "Y9–O44", "Y19–H207", "Y22–H207"]}, "barrier_eV": {"HSE06": 1.41, "HISS": 1.53, "r²SCAN": 1.37, "r²SCAN+rVV10": 1.37, "RPBE": 1.05}, "reverse_barrier_eV": {"HSE06": 1.29, "HISS": 1.34, "r²SCAN": 1.28, "r²SCAN+rVV10": 1.29, "RPBE": 1.14}, "reaction_energy_eV": {"HSE06": 0.12, "HISS": 0.19, "r²SCAN": 0.08, "r²SCAN+rVV10": 0.09, "RPBE": -0.09}, "eV over the neutral site alone and H₂ in the gas": {"start": {"HSE06": -1.88, "HISS": -2.14, "r²SCAN": -1.91, "r²SCAN+rVV10": -1.99, "RPBE": -1.15}, "top": {"HSE06": -0.47, "HISS": -0.62, "r²SCAN": -0.55, "r²SCAN+rVV10": -0.62, "RPBE": -0.1}, "end": {"HSE06": -1.76, "HISS": -1.96, "r²SCAN": -1.83, "r²SCAN+rVV10": -1.91, "RPBE": -1.24}}, "agreement_of_the_functionals": {"spread_of_the_barrier": "0.48 eV, or 34% of HSE06's barrier", "all_give_the_reaction_energy_one_sign": false}, "paths": {"HSE06": {"distance_along_it_angstrom": [0.0, 2.68, 4.75, 6.45, 8.9, 10.95, 13.09], "uncorrected_energy_eV": [0.0, 0.59, 1.41, 1.08, 0.02, 0.67, 0.12], "lengths_angstrom": {"Y5–H207": [3.41, 2.22, 2.05, 2.08, 2.31, 2.13, 2.04], "Y9–O44": [3.51, 2.87, 3.4, 3.51, 3.54, 2.86, 2.96], "Y18–O171": [2.9, 3.1, 3.05, 2.78, 2.86, 3.12, 3.23], "Y18–H206": [2.37, 2.85, 2.25, 2.1, 2.04, 2.02, 2.3], "Y18–H207": [2.06, 2.1, 3.33, 4.06, 2.47, 2.26, 3.37], "Y19–H207": [5.38, 4.28, 4.81, 5.04, 4.19, 3.33, 2.07], "Y22–H206": [2.25, 2.0, 1.98, 2.97, 4.39, 3.87, 2.45], "Y22–H207": [4.46, 3.38, 2.92, 3.24, 2.24, 2.01, 2.03], "Y37–O44": [2.58, 3.35, 2.54, 2.46, 2.53, 3.36, 3.22], "Y38–H206": [2.33, 4.07, 3.47, 2.17, 2.06, 2.09, 2.3], "Y38–H207": [2.06, 2.12, 2.04, 2.16, 2.32, 3.35, 4.51], "H206–H207": [2.35, 2.18, 1.91, 2.01, 2.33, 1.99, 2.25]}}, "r²SCAN": {"distance_along_it_angstrom": [0.0, 2.86, 4.84, 6.66, 9.14, 11.16, 13.41], "uncorrected_energy_eV": [0.0, 0.45, 1.37, 1.03, 0.0, 0.62, 0.09], "lengths_angstrom": {"Y5–H207": [3.39, 2.2, 2.04, 2.06, 2.32, 2.13, 2.05], "Y9–O44": [3.49, 2.81, 3.36, 3.5, 3.52, 2.79, 2.82], "Y18–O171": [2.9, 3.09, 3.09, 2.78, 2.87, 3.12, 3.35], "Y18–H206": [2.38, 2.95, 2.25, 2.09, 2.05, 2.02, 2.3], "Y18–H207": [2.06, 2.13, 3.32, 4.03, 2.4, 2.25, 3.29], "Y19–O99": [2.44, 2.43, 2.49, 2.37, 2.44, 2.41, 2.8], "Y19–H207": [5.39, 4.24, 4.81, 5.01, 4.18, 3.46, 2.07], "Y22–H206": [2.25, 1.99, 1.97, 3.12, 4.46, 3.89, 2.45], "Y22–H207": [4.46, 3.23, 2.95, 3.23, 2.25, 2.01, 2.03], "Y37–O44": [2.6, 3.4, 2.6, 2.49, 2.57, 3.42, 3.35], "Y38–H206": [2.32, 4.21, 3.48, 2.14, 2.07, 2.09, 2.3], "Y38–H207": [2.07, 2.14, 2.04, 2.16, 2.32, 3.26, 4.52], "H206–H207": [2.35, 2.21, 1.9, 2.02, 2.36, 1.97, 2.25]}}}, "hydrogen's_vibrations_in_r²SCAN": {"moving_atoms_with_all_others_held": ["H207"], "harmonic_modes_per_cm": {"start": [736, 1089, 1470], "top": [606, 982, 1646], "end": [892, 1408, 1600]}, "note": "The top's unstable mode needs atoms that are held here, so it isn't among these, and the top's zero-point term keeps a mode too many.", "zero_point_energy_to_add_eV": {"barrier": {"H": -0.004, "D": -0.003}, "reverse_barrier": {"H": -0.041, "D": -0.029}, "reaction_energy": {"H": 0.038, "D": 0.027}}}, "rates": {"about": "Estimates as (kT/h) exp(−barrier/kT), with any zero-point term above, and with no entropy or tunnelling. They are for atoms that already lie as at that end, so the supply of a reactant isn't in them. A barrier under 0.15 eV has none, nor has a path with no top between its ends, or an end that is held or that lies over a dip. The isotope ratio is from the harmonic partition functions of the modes above. An error of 0.1 eV is a factor of 18 at 125 °C, and of 6 at 400 °C.", "forward at 125 °C": {"log10_per_second": {"HSE06": -4.9, "HISS": -6.4, "r²SCAN": -4.4, "r²SCAN+rVV10": -4.4, "RPBE": -0.3}, "spread_in_decades": 6.1, "rate_over_that_with_D_for_every_moving_H": 1.0}, "forward at 400 °C": {"log10_per_second": {"HSE06": 2.6, "HISS": 1.7, "r²SCAN": 2.9, "r²SCAN+rVV10": 2.9, "RPBE": 5.3}, "spread_in_decades": 3.6, "rate_over_that_with_D_for_every_moving_H": 1.0}, "reverse at 125 °C": {"log10_per_second": {"HSE06": -2.9, "HISS": -3.5, "r²SCAN": -2.8, "r²SCAN+rVV10": -2.9, "RPBE": -1.0}, "spread_in_decades": 2.5, "rate_over_that_with_D_for_every_moving_H": 1.3}, "reverse at 400 °C": {"log10_per_second": {"HSE06": 3.8, "HISS": 3.4, "r²SCAN": 3.9, "r²SCAN+rVV10": 3.8, "RPBE": 4.9}, "spread_in_decades": 1.5, "rate_over_that_with_D_for_every_moving_H": 1.1}}, "electrons_in_HSE06": {"gap of amorphous Y₂O₃, eV": 5.15, "start": {"iao_charges": {"H206": -0.29, "H207": -0.29, "Y22": 1.22, "Y38": 1.21, "Y5": 1.31, "Y18": 1.15}, "localised orbitals over the valence edge of amorphous Y₂O₃": [{"eV": 0.74, "spin": "both", "filling": 1.0, "largest_shares": {"H207": 0.58}}]}, "top": {"iao_charges": {"H206": -0.23, "H207": -0.28, "Y22": 1.19, "Y38": 1.26, "Y5": 1.17, "Y18": 1.29}, "localised orbitals over the valence edge of amorphous Y₂O₃": [{"eV": 1.21, "spin": "both", "filling": 1.0, "largest_shares": {"H207": 0.37, "H206": 0.2, "O149": 0.06}}, {"eV": 5.43, "spin": "both", "filling": 0.0, "largest_shares": {"Y18": 0.14, "Y38": 0.1, "Y5": 0.09, "H206": 0.07}}]}, "end": {"iao_charges": {"H206": -0.29, "H207": -0.22, "Y22": 1.18, "Y38": 1.27, "Y5": 1.19, "Y18": 1.27}, "localised orbitals over the valence edge of amorphous Y₂O₃": [{"eV": 0.32, "spin": "both", "filling": 1.0, "largest_shares": {"H207": 0.33, "O88": 0.16, "O95": 0.1}}, {"eV": 5.59, "spin": "both", "filling": 0.0, "largest_shares": {"Y18": 0.15, "Y38": 0.14, "H206": 0.09, "Y14": 0.05}}]}}, "ends_in_HSE06": {"start": [{"atom": "H206", "bonds_angstrom": {"Y22": 2.249, "Y38": 2.327, "Y5": 2.332, "Y18": 2.37}, "bond_angles_degrees": [89.6, 99.7, 105.0, 107.0, 118.5, 136.9]}, {"atom": "H207", "bonds_angstrom": {"Y18": 2.059, "Y38": 2.064}, "bond_angles_degrees": [106.9]}, {"atom": "Y22", "bonds_angstrom": {"O87": 2.068, "H206": 2.249, "O198": 2.301, "O88": 2.318, "O168": 2.491, "O95": 2.543}}, {"atom": "Y38", "bonds_angstrom": {"H207": 2.064, "O69": 2.215, "O92": 2.262, "O144": 2.289, "H206": 2.327, "O189": 2.373, "O149": 2.72}}, {"atom": "Y5", "bonds_angstrom": {"O95": 2.182, "O155": 2.261, "O99": 2.296, "H206": 2.332, "O189": 2.338, "O180": 2.361}}, {"atom": "Y18", "bonds_angstrom": {"H207": 2.059, "O87": 2.164, "O69": 2.319, "O68": 2.344, "H206": 2.37, "O164": 2.46, "O45": 2.553, "O99": 2.7, "O171": 2.902}}], "end": [{"atom": "H206", "bonds_angstrom": {"Y5": 2.296, "Y18": 2.301, "Y38": 2.302, "Y22": 2.447}, "bond_angles_degrees": [95.4, 98.3, 99.3, 111.8, 117.9, 134.5]}, {"atom": "H207", "bonds_angstrom": {"Y22": 2.031, "Y5": 2.043, "Y19": 2.065}, "bond_angles_degrees": [107.1, 123.5, 129.4]}, {"atom": "Y22", "bonds_angstrom": {"H207": 2.031, "O87": 2.064, "O198": 2.318, "H206": 2.447, "O168": 2.466, "O88": 2.499}}, {"atom": "Y38", "bonds_angstrom": {"O69": 2.169, "O144": 2.254, "H206": 2.302, "O92": 2.323, "O149": 2.326, "O189": 2.335}}, {"atom": "Y5", "bonds_angstrom": {"H207": 2.043, "O95": 2.164, "O155": 2.274, "H206": 2.296, "O99": 2.346, "O180": 2.462, "O189": 2.487}}, {"atom": "Y18", "bonds_angstrom": {"O87": 2.11, "O68": 2.268, "H206": 2.301, "O69": 2.331, "O164": 2.464, "O45": 2.485, "O99": 2.517}}]}, "near_atoms_in_HSE06_angstrom": {"start": {"H207": [0.85, -1.45, 2.21], "H206": [-0.15, -1.11, 0.1], "Y38": [1.75, -0.08, 0.96], "Y5": [-1.99, 0.0, 1.0], "O95": [-1.91, 0.32, -1.15], "O149": [1.21, 1.49, -1.2], "O189": [-0.11, 0.78, 2.15], "O57": [-0.76, 2.8, 0.78], "O69": [2.36, -2.06, 0.18], "Y22": [-0.85, -1.87, -1.89], "O198": [1.28, -1.37, -2.6], "Si103": [-0.42, 2.34, 2.3], "Y18": [0.53, -3.15, 1.09], "O99": [-1.98, -2.24, 1.5], "O87": [-0.3, -3.57, -0.86], "O144": [3.74, 0.27, -0.12], "O155": [-4.1, -0.52, 0.38], "O92": [3.35, 0.22, 2.53], "O180": [-3.51, 1.55, 1.94], "Y34": [3.39, 2.06, -1.19], "Y15": [-4.18, 0.42, -1.71], "O88": [-2.92, -2.9, -1.75], "Y19": [-4.0, -2.69, 0.22], "O169": [-0.21, -0.38, -4.82], "O164": [2.35, -3.54, 2.71], "O171": [-0.82, -3.12, 3.66], "O68": [1.94, -4.77, 0.14], "O168": [-0.23, -3.73, -3.44], "Y17": [3.75, -3.72, 1.0], "O45": [-0.87, -5.27, 1.41], "Y37": [5.33, 0.8, 1.4], "O80": [3.31, -1.76, 4.41], "O44": [-5.34, 2.11, -0.79], "Si117": [2.67, -3.21, 4.23], "Y9": [-3.91, 3.7, -3.57]}, "top, those over 0.1 Å from the start": {"H207": [0.0, 0.0, 0.0], "H206": [-0.95, -1.65, -0.04], "Y38": [1.84, 0.21, 0.85], "Y5": [-1.86, 0.0, 0.87], "O95": [-1.98, 0.34, -1.36], "O149": [1.35, 1.65, -1.27], "O189": [0.1, 0.66, 2.4], "O57": [-0.64, 2.59, 0.87], "O69": [2.16, -1.88, 0.31], "Y22": [-0.95, -1.9, -2.0], "Si103": [-0.32, 2.2, 2.43], "Y18": [0.38, -3.16, 0.96], "O99": [-2.04, -2.23, 1.69], "O87": [-0.3, -3.67, -0.96], "O144": [3.79, 0.37, -0.18], "O92": [3.44, 0.28, 2.51], "Y34": [3.48, 2.18, -1.31], "O88": [-3.01, -2.99, -1.77], "O164": [2.2, -3.37, 2.72], "O171": [-0.79, -3.07, 3.77], "Y17": [3.68, -3.65, 1.05], "Y37": [5.4, 0.86, 1.35]}, "end, those over 0.1 Å from the start": {"H207": [-2.22, -1.6, -0.42], "Y38": [1.78, 0.14, 0.75], "Y5": [-2.02, -0.03, 0.88], "O95": [-1.98, 0.6, -1.19], "O149": [1.27, 1.42, -1.12], "O189": [-0.01, 0.7, 2.15], "O57": [-0.67, 2.77, 0.83], "O69": [2.31, -1.91, 0.28], "Y22": [-0.96, -1.91, -1.99], "Si103": [-0.37, 2.25, 2.33], "Y18": [0.44, -3.1, 1.01], "O99": [-1.81, -2.22, 1.71], "O87": [-0.4, -3.56, -0.87], "O144": [3.84, 0.43, -0.12], "O155": [-4.21, -0.46, 0.41], "O92": [3.25, 0.21, 2.54], "Y34": [3.45, 2.17, -1.27], "Y15": [-4.24, 0.52, -1.7], "O88": [-3.15, -3.12, -2.02], "Y19": [-3.92, -2.63, 0.12], "O164": [2.19, -3.35, 2.72], "O171": [-0.9, -3.12, 3.94], "O68": [1.88, -4.65, 0.18], "Y17": [3.74, -3.61, 1.04], "O45": [-0.85, -5.17, 1.48], "Y37": [5.3, 0.74, 1.55], "O80": [3.22, -1.72, 4.5], "O44": [-5.35, 2.37, -1.2], "Y9": [-3.97, 3.62, -3.5]}}, "other_routes_in_r²SCAN": ["Its start relaxed to the end's bonds, or most of the way.", "Its start relaxed to the end's bonds, or most of the way."], "run_times": ["r²SCAN relaxation in our DFT code (205 atoms): 38 s on 16 vCPUs (AMD EPYC).", "r²SCAN single point with a search for lower states in our DFT code, 5 runs (204 to 206 atoms): 169 to 642 s each on 16 vCPUs (AMD EPYC, Intel Xeon, Intel Xeon 6975P-C).", "sketches of the reaction's routes from a model of springs: 4 s on 2 vCPUs (Intel Xeon).", "searches for saddles and their ends with a learned potential, and not DFT (206 atoms): 43 s on one shared H100.", "search of the reaction's routes with the learned potential PET-MAD (206 atoms): 886 s on 16 vCPUs (Intel Xeon).", "r²SCAN single point in our DFT code, 3 runs (206 atoms): 32 to 72 s each on 16 vCPUs (AMD EPYC, Intel Xeon).", "r²SCAN relaxation of a reaction's end in our DFT code, 12 runs (204 to 206 atoms): 76 to 447 s each on 16 vCPUs (AMD EPYC, AMD EPYC 9755, Intel Xeon, Intel Xeon 6975P-C).", "r²SCAN elastic band in our DFT code, 2 runs (206 atoms): 958 to 1,075 s each on 16 vCPUs (AMD EPYC, Intel Xeon).", "HSE06 relaxation in our DFT code (205 atoms): 310 s on 16 vCPUs (AMD EPYC).", "HSE06 single point with a search for lower states in our DFT code (205 atoms): 32 s on one H200.", "HSE06 relaxation of a reaction's end in our DFT code, 3 runs (204 to 206 atoms): 14 to 16 s each on one H100.", "HSE06 elastic band in our DFT code (206 atoms): 63 s on one H100.", "HSE06 single point with a search for lower states in our DFT code, 4 runs (204 to 206 atoms): 32 to 40 s each on one H100.", "HISS single point with a search for lower states in our DFT code, 4 runs (204 to 206 atoms): 48 to 57 s each on one H100.", "HISS single point with a search for lower states in our DFT code (205 atoms): 56 s on one H200.", "RPBE single point with a search for lower states in our DFT code, 5 runs (204 to 206 atoms): 96 to 217 s each on 16 vCPUs (AMD EPYC, Intel Xeon).", "r²SCAN+rVV10 single point with a search for lower states in our DFT code, 5 runs (204 to 206 atoms): 80 to 283 s each on 16 vCPUs (AMD EPYC, Intel Xeon).", "r²SCAN displacements of hydrogen in our DFT code, 3 runs (206 atoms): 96 to 293 s each on 16 vCPUs (AMD EPYC, Intel Xeon)."]}